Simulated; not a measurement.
{"formula": "CaAlSiH", "space_group": "P3m1", "property": "surface energy and band edges", "of": {"face": "(1 0 -1 1)", "terminations": ["H, with Al at 1.04 Å beneath it as cut", "Si, with Ca at 0.67 Å beneath it as cut"]}, "method": {"name": "r²SCAN on a slab, with HSE06 for the band edges that are marked so", "program": "dft", "known_error": "We haven't tested such a face's values against measurement."}, "notes": ["Those differ slightly, which adds to the error of any difference between the runs, and can by itself fail a check.", "The surface stress is rough: in our test on one face of a metal, it went from 0.8 to 1.9 N/m with the mesh and the thickness.", "The cut breaks 8.2 Ca–H (2.42 Å), 8.2 Ca–Si (3.14 Å) and 4.1 Al–Si (2.44 Å) bonds per nm², besides 8.2 Ca–Al (3.22 Å) contacts, for the two new faces together.", "The slab's two sides differ, so its energy and stress are their means, and any pair of numbers is in the order of the terminations.", "The slab is bare and stoichiometric. A learned potential (PET-OMat) chose its cut and starting positions, from which r²SCAN relaxed it, with its middle held. A reconstruction may have been missed."], "caution": "Some of these results are doubtful; see the notes after them.", "structure": {"cell": {"a": 4.126, "c": 4.732}, "sites": [["Ca", "1a", 0, 0, 0], ["Al", "1b", "1/3", "2/3", 0.4578], ["Si", "1c", "2/3", "1/3", 0.5671], ["H", "1b", "1/3", "2/3", 0.0916]], "relaxed_in": "r²SCAN", "starting_structure": "a calculated one from the Materials Project", "slab": {"atoms": 32, "thickness_A": 22.8, "surface_cell": {"a": 4.13, "b": 6.28, "gamma": 70.8}}}, "values": {"mean_surface_energy_J_per_m2": 1.25, "ionisation_energy_eV": null, "electron_affinity_eV": null, "mean_tensile_surface_stress_averaged_over_directions_N_per_m": 0.3, "outer_atoms_move_out_from_slab_middle_A": [{"H": -0.12}, {"Si": -0.19}]}, "ground_state": {"method": "r²SCAN", "program": "dft", "energy_above_hull_meV_per_atom": 5, "magnetic_order": "none"}, "notes_on_the_results": {"notes": ["Once relaxed, the slab seems to have an electric field inside, which tilts its levels from one face to the other. So its levels are unreliable, and aren't given as values.", "The slab has no gap, because its faces have states of their own or charge passes between them. Moments or a larger reconstruction could open a gap and lower the energy.", "The remaining notes are on the crystal's structure and ground state.", "At its size, the gap in r²SCAN is typically 20 to 40% too narrow, by our tests, and can be under half the real one."]}, "run_times": {"this_property": ["The learned potential PET-OMat, first guess at the structure, which DFT may not use (4 atoms): 9 s on 4 vCPUs (Intel Xeon).", "The learned potential PET-OMat, screening and relaxations of candidate slabs, 5 runs (at most 128 atoms): from 48 s (1 face) to 3.4 min (13 faces) on 16 vCPUs (AMD EPYC), summing to 7.7 min.", "r²SCAN single point, 14 runs: from 14 s (16 atoms, 16 k-points, cell with vacuum) to 2.3 min (4 atoms, 4,508 k-points) on 4 vCPUs (Intel Xeon), summing to 9.8 min.", "r²SCAN single point, 18 runs: from 12 s (20 atoms, 196 k-points, cell with vacuum) to 3.0 min (64 atoms, 70 k-points, cell with vacuum) on 16 vCPUs, summing to 16 min.", "r²SCAN single point, 3 runs: from 3 s (4 atoms, 392 k-points) to 32 s (4 atoms, 3,234 k-points) on 4 vCPUs, summing to 47 s.", "r²SCAN single point, 2 runs (40 atoms, cell with vacuum): 65 s (28 k-points) and 1.9 min (112 k-points) on 16 vCPUs (Intel Xeon).", "r²SCAN relaxation in a fixed cell, 8 runs (cell with vacuum): from 11 s (16 atoms, 30 k-points, 5 steps) to 62 s (40 atoms, 45 k-points, 5 steps) on 16 vCPUs, summing to 3.6 min.", "r²SCAN single point with band energies, 2 runs (cell with vacuum): 14 s (24 atoms, 42 k-points, bands at 33 k-points) and 4.0 min (40 atoms, 98 k-points, bands at 26 k-points) on 16 vCPUs.", "r²SCAN single point with band energies (4 atoms, 288 k-points, bands at 1 k-point): 7 s on 4 vCPUs (Intel Xeon).", "HSE06 single point with band energies (4 atoms, 288 k-points, bands at 1 k-point): 8 s on 16 vCPUs (AMD EPYC).", "HSE06 single point, 3 runs (cell with vacuum): from 28 s (16 atoms, 16 k-points) to 50 s (28 atoms, 15 k-points) on 16 vCPUs, summing to 2.1 min.", "Together these used 11 vCPU-hours.", "These runs were for 7 cuts of its faces together."]}}